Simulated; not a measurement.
{"formula": "HoNiSi2", "space_group": "Cmcm", "property": "phonon-limited electrical resistivity", "method": {"name": "Harmonic phonons and their coupling to the electrons by linear response in r²SCAN, without spin–orbit coupling, and then the Boltzmann equation, whose result our own script scales to the converged plasma energy", "program": "our DFT code", "known_error": "In our tests it gave 0.35 to 1.6 times the measured resistivities of 37 compounds, and typically 0.85 times, but no crystal in those tests has 4f moments."}, "notes": ["The mesh of phonons stands for a supercell 12 Å wide. The electrons' smearing of 0.4 eV, with which the phonons were calculated, can hide a weak charge-density wave. For the sums over the Fermi surface, the phonons and their coupling were interpolated onto a much denser mesh.", "The resistivity that is given without an axis is the inverse of the conductivity's mean over directions, the mean free path is a mean too, and the plasma energy a root mean square.", "The 4f moments of Ho, which would scatter the carriers too, are left out.", "In our tests on 20 superconductors, λ in r²SCAN was typically 1.5 times the value inferred from experiment.", "The remaining notes are on the crystal's structure and ground state.", "Ho is calculated as trivalent, with its 4f electrons held in the core, so their moment and levels are left out. Its PAW file is pslibrary's, regenerated with an added f projector that was set by agreement with VASP."], "caution": "Some of these results are doubtful; see the notes after them.", "values": {"resistivity_300K_microohm_cm": 18, "resistivity_by_axis_300K_microohm_cm": {"a": 16, "b": 30, "c": 14}, "resistivity_rise_300K_percent_per_K": 0.38, "resistivity_77K_microohm_cm": 2.4, "resistivity_of_8nm_wire_along_best_of_three_axes_300K_microohm_cm": 28, "current_weighted_mean_free_path_300K_nm": 8.5, "drude_lifetime_300K_fs": 11, "electronic_thermal_conductivity_by_wiedemann_franz_300K_W_per_m_K": 40, "plasma_energy_eV": 4.9, "plasma_energy_by_axis_eV": {"a": 5.1, "b": 3.9, "c": 5.4}, "root_mean_square_fermi_speed_1e6_m_per_s": 0.65, "states_of_both_spins_at_fermi_level_per_eV_per_atom": 0.34, "electron_phonon_coupling_lambda": 0.39, "transport_electron_phonon_coupling": 0.39, "phonon_energy_below_which_half_of_the_transport_coupling_lies_meV": 20, "phonon_energy_below_which_half_of_the_resistivity_at_77K_lies_meV": 14}, "structure": {"cell": {"a": 3.949, "b": 16.345, "c": 3.938}, "sites": [["Ho", "4c", 0, 0.1062, 0.25], ["Ni", "4c", 0, 0.3228, 0.25], ["Si", "4c", 0, 0.4599, 0.25], ["Si", "4c", 0, 0.7497, 0.25]], "relaxed_in": "r²SCAN", "starting_structure": "a calculated one from the Materials Project"}, "ground_state": {"method": "r²SCAN", "program": "our DFT code", "energy_above_hull_meV_per_atom": 0, "magnetic_order_without_4f_moments": "none"}, "notes_on_the_results": {"notes": ["In μΩ cm, the resistivity is 1207 times the transport coupling, λ_tr, over the square of the plasma energy in eV, times 0.92 for how fully 300 K excites the phonons, and times 0.98 for the rest: the current favours the states that scatter least, and the bands change within kT of the Fermi level. The rise with temperature and the value at 77 K are by Ziman's formula, which at 77 K lay 10 to 80% above the full Boltzmann equation in our tests.", "The wire is a square one along c, the best of three directions at right angles, whose walls scatter every electron diffusely. Wires in other directions may differ: in our two tests on cubic metals, they gave up to 7% more in NiAl, and about twice as much in ReO₃.", "The mean free path isn't scaled to the converged plasma energy, and its convergence with the mesh for the Fermi surface wasn't checked. With an eighth of the points on the mesh for the Fermi surface, the resistivity comes out 2% lower, and changes by up to 2% along single directions, and the wire's differs by 1%. The full mesh's density of states is within 3% of the converged one. The phonons' own mesh wasn't refined. The phonons were calculated directly at none of the wavevectors that would double the primitive cell, so an instability there could be missed."]}, "run_times": {"this_property": ["Our DFT code, r²SCAN single point, 2 runs (8 atoms): 10 s (64 k-points) and 30 s (720 k-points) on 4 vCPUs (Intel Xeon).", "Our DFT code, r²SCAN relaxation (8 atoms, 320 k-points, 4 steps): 11 s on 16 vCPUs (Intel Xeon).", "Our DFT code, r²SCAN DFPT electron–phonon coupling with its ground state, Boltzmann resistivity and Eliashberg equations (8 atoms, 405 k-points, 15-point q-mesh, 7,680-point fine k- and q-mesh): 26 min on 60 vCPUs (Intel Xeon).", "Together these used 26 vCPU-hours."]}}